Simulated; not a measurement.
{"guest": "Pd", "face": "Ni(111)", "about": "Pd in place of Ni, from the face inwards. That bears on whether it gathers at the face of a growing film of Ni, or is buried in it.", "method": "Plane-wave PAW DFT in VASP 6.6.1, with its usual datasets at 450 eV. rev-vdW-DF2 made the structures, from the proposals of the learned potential PET-MAD. RPBE, BEEF-vdW and r²SCAN+rVV10 are single points on those, with all lengths scaled to each one's own lattice. The face is an ideal one, in a small cell with no other defect, and energies are electronic unless they say otherwise. The slab is Ni54, 10.1 Å thick with its lowest 18 atoms held, in a cell of 0.48 nm² by 23.6 Å. Its k-mesh is 3×3 for structures and 5×5 for energies, which are extrapolated from a Gaussian smearing of 0.2 eV, and have a dipole correction. The slab is a ferromagnet in every run, and rev-vdW-DF2's nonlocal term has its form for spin. Against rev-vdW-DF2's, lengths are +1.8% in RPBE, +1.2% in BEEF-vdW, -0.6% in r²SCAN+rVV10. The guest is counted from solid Pd, and the atom that it replaces from ferromagnetic solid Ni.", "search": "One Ni atom was replaced in each of 3 of its planes. At each site, PET-MAD relaxed 32 starts up to 1.5 Å off the site, and DFT the lowest one or two that stayed within 2.4 Å of it and left the other atoms on theirs. Any structure in which whole planes of the film had slid was set aside, even if lower, since these values are for the unfaulted film. The guest may be lower between the atoms, on top of the face, or where a neighbour has filled the site, none of which is sought here, and nor is any barrier.", "known_errors": ["Our check against measurements, mostly quoted ones, had only lone atoms in pure metals, with no halogen and only two on a lattice site. It added the interstitials' zero-point energies. For the deepest H's energy against the enthalpy of solution in the bulk, in 14 cases (H), rev-vdW-DF2 was off by a mean 0.11 eV (24% of their mean size), and by 21% in the changes between them, which met our mark. The first figure is 42% in RPBE, 52% in BEEF-vdW and 23% in r²SCAN+rVV10. For the face's state against the deepest, beside the enthalpy of segregation, in 15 cases (C, S, Si and H), rev-vdW-DF2 was off by a mean 0.29 eV (23% of their mean size), and by 56% in the changes between them, which missed our mark. The first figure is 25% in RPBE, 25% in BEEF-vdW and 30% in r²SCAN+rVV10. Those on a lattice site were off by 0.70 eV (50%) and 0.75 eV (79%), against measurements that we had marked beforehand as weak.", "In random samples, the differences between a case's states and tops moved by a mean 0.01 eV (1% of their mean size) and at most 0.10 eV, in 174 cases, with two more k-points each way in rev-vdW-DF2. Lone atoms' formation energies then moved by a mean 0.01 eV (1% of their mean size) and at most 0.14 eV, in 171 cases. The Bader charges' grid wasn't tested.", "Our DFT code, a second code with its own datasets, differed on the energies between states and tops by a mean 0.02 eV (1% of their mean size) and at most 0.14 eV, in 122 cases, and in r²SCAN+rVV10 by a mean 0.02 eV (1% of their mean size) and at most 0.15 eV, in 122 cases. It didn't repeat the formation energies.", "On lattice sites, a larger slab moved those differences in rev-vdW-DF2 by a mean 0.11 eV (13% of their mean size) and at most 0.53 eV, in 18 cases, and the formation energies by a mean 0.09 eV (5% of their mean size) and at most 0.59 eV, in 20 cases.", "Between the atoms, a larger slab moved those differences in rev-vdW-DF2 by a mean 0.08 eV (4% of their mean size) and at most 0.37 eV, in 9 cases, and the formation energies by a mean 0.05 eV (4% of their mean size) and at most 0.20 eV, in 9 cases.", "With three times the starts, on the same potential, 1 of 119 states and 1 of 15 tops were new or over 0.05 eV lower."], "sites": [{"site_under_the_outermost_atoms_Å": 0.0, "the_guest_lies": "in the site", "formation_energy_eV": {"rev-vdW-DF2": -0.23, "RPBE": -0.28, "BEEF-vdW": -0.23, "r²SCAN+rVV10": -0.26, "range": "0.05 eV, 20% of their mean size", "signs": "agree"}, "energy_over_that_at_4.0_Å_eV": {"rev-vdW-DF2": -0.49, "RPBE": -0.5, "BEEF-vdW": -0.51, "r²SCAN+rVV10": -0.53, "range": "0.04 eV, 8% of their mean size", "signs": "agree"}, "in_rev-vdW-DF2": {"move_off_the_site_Å": 0.2, "height_over_the_clean_face's_outermost_atoms_Å": 0.2, "nearest_neighbours_Å": {"Ni": [2.52, 2.52, 2.52, 2.52, 2.52, 2.52, 2.62, 2.62, 2.62]}, "bader_charge_e": -0.3, "largest_move_of_a_film_atom_Å": 0.04, "change_of_the_cell's_moment_μB": -0.4, "it_and_its_neighbours_Å": "Pd 0.00 0.00 0.20; Ni 1.26 -2.17 0.00; Ni -1.26 -2.17 0.00; Ni 2.51 0.00 0.00; Ni -2.51 0.00 0.00; Ni 1.25 2.17 0.00; Ni -1.26 2.17 0.00; Ni 1.24 0.71 -1.99; Ni 0.00 -1.43 -1.99; Ni -1.24 0.71 -1.99"}}, {"site_under_the_outermost_atoms_Å": 2.0, "the_guest_lies": "in the site", "formation_energy_eV": {"rev-vdW-DF2": 0.32, "RPBE": 0.28, "BEEF-vdW": 0.34, "r²SCAN+rVV10": 0.36, "range": "0.08 eV, 25% of their mean size", "signs": "agree"}, "energy_over_that_at_4.0_Å_eV": {"rev-vdW-DF2": 0.06, "RPBE": 0.06, "BEEF-vdW": 0.06, "r²SCAN+rVV10": 0.09, "range": "0.03 eV, of values near zero", "signs": "agree"}, "in_rev-vdW-DF2": {"move_off_the_site_Å": 0.06, "height_over_the_clean_face's_outermost_atoms_Å": -1.94, "nearest_neighbours_Å": {"Ni": [2.5, 2.51, 2.51, 2.51, 2.51, 2.51, 2.52, 2.52, 2.52, 2.54, 2.54, 2.54]}, "bader_charge_e": -0.28, "largest_move_of_a_film_atom_Å": 0.12, "change_of_the_cell's_moment_μB": -0.2, "it_and_its_neighbours_Å": "Pd 0.00 0.00 -1.94; Ni 1.25 2.17 -1.95; Ni 2.50 0.00 -1.95; Ni 1.25 -2.17 -1.95; Ni -1.25 -2.17 -1.95; Ni -1.25 2.17 -1.95; Ni -2.51 0.00 -1.95; Ni 0.00 1.46 0.12; Ni -1.27 -0.73 0.12; Ni 1.27 -0.73 0.12; Ni -1.25 0.72 -4.02; Ni 1.25 0.72 -4.02; Ni 0.00 -1.45 -4.02"}}, {"site_under_the_outermost_atoms_Å": 4.0, "the_guest_lies": "in the site", "formation_energy_eV": {"rev-vdW-DF2": 0.27, "RPBE": 0.22, "BEEF-vdW": 0.28, "r²SCAN+rVV10": 0.27, "range": "0.06 eV, 23% of their mean size", "signs": "agree"}, "in_rev-vdW-DF2": {"move_off_the_site_Å": 0.04, "height_over_the_clean_face's_outermost_atoms_Å": -3.97, "nearest_neighbours_Å": {"Ni": [2.51, 2.51, 2.51, 2.51, 2.51, 2.51, 2.53, 2.53, 2.53, 2.53, 2.53, 2.53]}, "bader_charge_e": -0.31, "largest_move_of_a_film_atom_Å": 0.1, "change_of_the_cell's_moment_μB": -0.2, "it_and_its_neighbours_Å": "Pd 0.00 0.00 -3.97; Ni 2.51 0.00 -3.98; Ni 1.25 2.17 -3.98; Ni 1.25 -2.17 -3.98; Ni -1.25 -2.17 -3.98; Ni -2.51 0.00 -3.98; Ni -1.25 2.17 -3.98; Ni -1.26 0.72 -6.05; Ni 0.00 -1.45 -6.05; Ni 1.26 0.72 -6.05; Ni 1.26 -0.73 -1.90; Ni 0.00 1.45 -1.90; Ni -1.26 -0.73 -1.90"}}], "run_times": ["rev-vdW-DF2 single points on a crystal at several volumes in VASP, 2 runs (1 atoms): 356 to 374 s each on 16 vCPUs (AMD EPYC).", "RPBE single points on a crystal at several volumes in VASP, 2 runs (1 atoms): 25 to 41 s each on 16 vCPUs (AMD EPYC).", "BEEF-vdW single points on a crystal at several volumes in VASP, 2 runs (1 atoms): 225 to 380 s each on 16 vCPUs (AMD EPYC, Intel Xeon).", "r²SCAN+rVV10 single points on a crystal at several volumes in VASP, 2 runs (1 atoms): 84 to 106 s each on 16 vCPUs (AMD EPYC).", "a search with the learned potential PET-MAD, 4 runs (54 atoms): 39 to 63 s each on 16 vCPUs (AMD EPYC, Intel Xeon).", "rev-vdW-DF2 relaxation of a slab in VASP, with the learned potential PET-MAD choosing the steps, 5 runs (54 atoms): 1,808 to 3,442 s each on 16 vCPUs (AMD EPYC, Intel Xeon).", "rev-vdW-DF2 single point on a slab in VASP, with Bader's charges by critic2, 4 runs (54 atoms): 1,657 to 5,689 s each on 16 vCPUs (AMD EPYC, Intel Xeon).", "RPBE, BEEF-vdW and r²SCAN+rVV10 single points on a slab in VASP, 4 runs (54 atoms): 7,786 to 14,018 s each on 16 vCPUs (AMD EPYC)."]}